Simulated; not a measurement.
{"formula": "LaCe3Ac4N8", "space_group": "R-3m", "property": "Bader charges", "method": {"name": "r²SCAN, with Bader's analysis of the density", "program": "our DFT code", "known_error": "In our tests on over 100 crystals, our DFT code's and VASP's mean charges of an element differed by 0.01 e in the median, and by about 0.3 e at most, in perchlorates, where our DFT code's match a calculation with all the electrons."}, "notes": ["A Bader charge is not an oxidation state: in a salt it's usually smaller, and in an alloy it also counts how the atoms share the space.", "Our own script averages the atoms' charges, and gives any maximum of the density on a bond between two like atoms of a non-metal or metalloid to those atoms.", "Electrons between the atoms, as in an electride, count as an atom's unless the density has a maximum there.", "The values leave out spin–orbit coupling.", "The remaining notes are on the crystal's structure and ground state.", "r²SCAN leaves the 4f electron of trivalent Ce at the Fermi level, which can make an insulator a metal. A partly filled 4f shell has several states in r²SCAN, and a calculation can end in one that is up to 0.1 eV per atom above the lowest.", "r²SCAN can give a metal moments that are too large, or that the real one lacks, and can choose the wrong order."], "caution": "The crystal's structure or ground state is in some doubt; see the notes after the results.", "structure": {"cell": {"a": 7.501, "c": 18.507}, "sites": [["La", "3a", 0, 0, 0], ["Ce", "9e", 0.5, 0, 0], ["Ac", "3b", 0, 0, 0.5], ["Ac", "9d", 0.5, 0, 0.5], ["N", "6c", 0, 0, 0.2582], ["N", "18h", 0.1623, 0.8377, 0.591]], "relaxed_in": "r²SCAN", "starting_structure": "a calculated one from the Alexandria database"}, "values": {"mean_charges_e": {"La": 1.78, "Ce": 1.87, "Ac": 1.82, "N": -1.84}, "mean_basin_volumes_Å3": {"La": 19.7, "Ce": 18.5, "Ac": 23.1, "N": 16.6}}, "ground_state": {"method": "r²SCAN", "program": "our DFT code", "energy_above_hull_meV_per_atom": 33, "magnetic_order": "ferromagnetic", "kind_of_order_is_decided_in_this_method": false}, "notes_on_the_results": {"notes": ["The remaining notes are on the crystal's structure and ground state.", "The magnetic order is undecided, since the lowest states are too close to rank with confidence."]}, "run_times": {"this_property": ["Our DFT code, r²SCAN single point with Bader charges (16 atoms, 784 k-points, spin-polarised): 2.2 min on 16 vCPUs (Intel Xeon)."]}}